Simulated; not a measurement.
{"formula": "SiC", "space_group": "P6_3mc", "property": "surface energy and band edges", "of": {"face": "(1 0 -1 0)", "termination": "SiC (out of Si3C3), with Si2C2 (out of Si3C3) at 0.89 Å and Si2C2 at 1.78 Å beneath it as cut"}, "method": {"name": "r²SCAN on a slab, with HSE06 for the band edges that are marked so", "program": "dft", "known_error": "In our tests on ten faces, ionisation energies were on average 0.4 eV off in HSE06 and 0.8 in r²SCAN, and up to 1.1 and 1.7 too low (MgO), and seven faces' affinities 0.3 and 0.4 eV off on average, and up to 0.9 and 1.2; the surface energy is untested."}, "notes": ["The band edges given are the crystal's own.", "Broken Si–C bonds may be left dangling, and a face that rebonds can have a far lower energy and other band edges.", "The surface stress is rough: in our test on one face of a metal, it went from 0.8 to 1.9 N/m with the mesh and the thickness.", "The cut isn't flat, but goes round some atoms.", "The cut breaks 12.9 Si–C (1.88 to 1.89 Å) bonds per nm², for the two new faces together.", "The slab is bare and stoichiometric. A learned potential (PET-OMat) chose its cut and starting positions, from which r²SCAN relaxed it, with its middle held. A reconstruction may have been missed.", "The remaining notes are on the crystal's structure and ground state.", "The gap in r²SCAN is typically 20 to 30% too narrow, by our tests."], "caution": "Some of these results are doubtful; see the notes after them.", "structure": {"cell": {"a": 3.079, "c": 20.137}, "sites": [["Si", "2a", 0, 0, 0], ["Si", "2b", "1/3", "2/3", 0.1249], ["Si", "2b", "1/3", "2/3", 0.3751], ["Si", "2b", "1/3", "2/3", 0.75], ["C", "2a", 0, 0, 0.0938], ["C", "2b", "1/3", "2/3", 0.2186], ["C", "2b", "1/3", "2/3", 0.4688], ["C", "2b", "1/3", "2/3", 0.844]], "relaxed_in": "r²SCAN", "starting_structure": "a measured one from the Crystallography Open Database", "slab": {"atoms": 96, "thickness_A": 16.0, "surface_cell": {"a": 3.08, "b": 20.14, "gamma": 90.0}}}, "values": {"surface_energy_J_per_m2": 3.85, "ionisation_energy_eV": 5.97, "electron_affinity_eV": 3.84, "ionisation_energy_hse06_eV": 6.29, "electron_affinity_hse06_eV": 3.64, "work_function_eV": 4.94, "gap_at_face_eV": 0.0, "tensile_surface_stress_averaged_over_directions_N_per_m": -1.1, "outer_atoms_move_out_from_slab_middle_A": {"Si": -0.19, "C": -0.15}}, "measured": ["Measured on SiC (6H, P63mc): electron affinity 3.45 eV.", "Measured on SiC (6H, P63mc): electron affinity 3.8 eV.", "Measured on SiC (4H, P63mc): electron affinity 3.2 eV.", "Measured on SiC (phase not stated): ionisation energy 6.5 eV (approximate value).", "Measured on SiC (phase not stated): ionisation energy 6.46 eV (p-type; sum of electron affinity and band gap).", "Measured on SiC (phase not stated): mean surface energy 2.8 J/m² (ceramic).", "Measured on SiC (hexagonal, P63mc): mean surface energy 3 J/m².", "Measured on SiC (phase not stated): work function 3.5 eV (apparent (Richardson) work function, thermionic emission).", "Measured on SiC (6H, P63mc): work function 4.7 eV (300 K, n-type).", "Measured on SiC (alpha, P63mc): work function 4.6 eV (300 K)."], "ground_state": {"method": "r²SCAN", "program": "dft", "energy_above_hull_meV_per_atom": 0, "magnetic_order": "none"}, "notes_on_the_results": {"notes": ["The face has states of its own at the Fermi level. Moments or a larger reconstruction could open a gap and lower the energy.", "HSE06 was run on a mesh that is coarse for a slab with no gap, so its band edges are less sure.", "The surface stress isn't converged with thickness: a thinner slab gives -0.4 N/m.", "Another cut of this face gives 3.68 J/m².", "The remaining notes are on the crystal's structure and ground state.", "One structure of this formula that might lie lower, SiC (a second form in space group R3m, with 98 atoms in its primitive cell), went uncalculated, so the energy above the hull may be too low."]}, "run_times": {"this_property": ["The learned potential PET-OMat, first guess at the structure, which DFT may not use (16 atoms): 11 s on 4 vCPUs (Intel Xeon).", "The learned potential PET-OMat, screening and relaxations of candidate slabs, 5 runs: from 22 s (at most 128 atoms, 1 face) to 6.7 min (at most 128 atoms, 13 faces) on 16 vCPUs, summing to 13 min.", "r²SCAN relaxation in a fixed cell, 10 runs (cell with vacuum): from 25 s (64 atoms, 6 k-points, 9 steps) to 2.3 min (96 atoms, 24 k-points, 7 steps) on 16 vCPUs (AMD EPYC), summing to 14 min.", "r²SCAN relaxation in a fixed cell (64 atoms, 6 k-points, cell with vacuum, 9 steps): 1.8 min on 4 vCPUs (Intel Xeon Platinum 8488C).", "r²SCAN single point, 16 runs (cell with vacuum): from 16 s (64 atoms, 7 k-points) to 3.2 min (96 atoms, 54 k-points) on 16 vCPUs, summing to 19 min.", "r²SCAN single point, 8 runs: from 5 s (16 atoms, 98 k-points) to 2.3 min (16 atoms, 1,350 k-points) on 4 vCPUs, summing to 6.1 min.", "r²SCAN single point with band energies (176 atoms, 12 k-points, bands at 13 k-points, cell with vacuum): 3.0 min on 16 vCPUs (AMD EPYC).", "r²SCAN single point with band energies, 2 runs (16 atoms, bands at 1 k-point): 5 s (49 k-points) and 8 s (128 k-points) on 4 vCPUs (AMD EPYC).", "HSE06 single point (16 atoms, 128 k-points): 17 s on 16 vCPUs (Intel Xeon).", "HSE06 single point, 4 runs (cell with vacuum): from 9.8 min (64 atoms, 7 k-points) to 35 min (112 atoms, 4 k-points) on 16 vCPUs (AMD EPYC), summing to 96 min.", "Together these used 39 vCPU-hours.", "These runs were for 6 cuts of its faces together."]}}